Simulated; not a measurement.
{"formula": "LiTl2HgCl5", "space_group": "Cmc2_1", "property": "Bader charges", "method": {"name": "r²SCAN+rVV10, with Bader's analysis of the density", "program": "our DFT code", "known_error": "In our tests on over 100 crystals, our DFT code's and VASP's mean charges of an element differed by 0.01 e in the median, and by about 0.3 e at most, in perchlorates, where our DFT code's match a calculation with all the electrons."}, "notes": ["Sites are numbered by element in the order of the structure's list, and are given only where an element's atoms differ by 0.05 e or more.", "A Bader charge is not an oxidation state: in a salt it's usually smaller, and in an alloy it also counts how the atoms share the space.", "Our own script averages the atoms' charges, and gives any maximum of the density on a bond between two like atoms of a non-metal or metalloid to those atoms.", "The values leave out spin–orbit coupling.", "The remaining notes are on the crystal's structure and ground state.", "Without spin–orbit coupling, the gap in r²SCAN+rVV10 of a halide of Tl or Pb is typically about 10% too narrow."], "structure": {"cell": {"a": 4.122, "b": 17.809, "c": 12.822}, "sites": [["Li", "4a", 0, 0.0576, 0], ["Tl", "4a", 0, 0.3702, 0.1313], ["Tl", "4a", 0, 0.3925, 0.7533], ["Hg", "4a", 0, 0.2924, 0.4235], ["Cl", "4a", 0, 0.004, 0.6574], ["Cl", "4a", 0, 0.1493, 0.4388], ["Cl", "4a", 0, 0.1867, 0.0671], ["Cl", "4a", 0, 0.2127, 0.7853], ["Cl", "4a", 0, 0.4413, 0.4079]], "relaxed_in": "r²SCAN+rVV10", "starting_structure": "a calculated one from the Alexandria database"}, "values": {"mean_charges_e": {"Li": 0.9, "Tl": 0.75, "Hg": 0.94, "Cl": -0.67}, "charges_of_unlike_sites_e": {"Cl1": -0.76, "Cl2": -0.61, "Cl3": -0.66, "Cl4": -0.59, "Cl5": -0.72}, "mean_basin_volumes_Å3": {"Li": 3.7, "Tl": 29.7, "Hg": 20.0, "Cl": 30.5}}, "ground_state": {"method": "r²SCAN+rVV10", "program": "our DFT code", "energy_above_hull_meV_per_atom": 24, "magnetic_order": "none"}, "run_times": {"this_property": ["Our DFT code, r²SCAN+rVV10 single point with Bader charges (18 atoms, 120 k-points): 31 s on 16 vCPUs (Intel Xeon)."]}}